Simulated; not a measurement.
{"formula": "IrPSe", "space_group": "Pca2_1", "property": "orbital make-up of the electronic states", "method": {"name": "r²SCAN, with Löwdin's projections of the states", "program": "our DFT code", "known_error": "In our tests on 61 crystals, our DFT code and VASP agreed within 0.05 eV on a centre and 1 point on a share nine times in ten, but another choice of orbitals often changes a share by 10 to 60% of itself, and typically moves a centre by 0.1 eV, or by 0.3 for an early metal's d and 0.7 for a metal's p."}, "notes": ["Our DFT code projects the states on free atoms' orbitals, made orthogonal by Löwdin's method, and our own script averages over energy, so counts and shares are approximate.", "A shell's centre is the mean energy of the middle 80% of its filled states, over all its element's atoms, and its marks are the means around their 10% and 90% points. Its count includes its share of the bonds, so a formally empty shell has one too.", "Energies are from the valence-band top, and states are counted down to −12 eV, or −17 for P 3p and Se 4p. A shell may have gaps between its marks, so its centre is a mean and needn't be a level. Weight in a distant band can pull a mark far out, and the centre too.", "The shares of the highest filled and the lowest empty state are means over any states that are degenerate with them. Those within 0.3 eV can differ, since a flatter band nearby can outweigh that state.", "The rest of the states lies in shells that aren't named, such as most elements' outer s, or in no orbital, as between the atoms. Most metals' empty p shells aren't projected on, so their neighbours' counts and shares take in part of that weight.", "These states are calculated without spin–orbit coupling, which would split Ir 5d and Se 4p.", "The remaining notes are on the crystal's structure and ground state.", "The gap in r²SCAN is typically 20 to 30% too narrow, by our tests."], "structure": {"cell": {"a": 5.826, "b": 5.873, "c": 5.805}, "sites": [["Ir", "4a", 0.0155, 0.2309, 0], ["P", "4a", 0.1163, 0.1258, 0.3775], ["Se", "4a", 0.1135, 0.6405, 0.1059]], "relaxed_in": "r²SCAN", "starting_structure": "a calculated one from the Open Quantum Materials Database"}, "values": {"filled_shells": {"Ir 5d": {"electrons_per_atom": 7.9, "centre_eV": -2.69, "lower_mark_eV": -5.7, "upper_mark_eV": -0.9}, "P 3p": {"electrons_per_atom": 3.3, "centre_eV": -3.92, "lower_mark_eV": -7.6, "upper_mark_eV": -0.9}, "Se 4p": {"electrons_per_atom": 4.3, "centre_eV": -3.92, "lower_mark_eV": -7.3, "upper_mark_eV": -0.8}}, "shares_within_0.3_eV_of_the_valence_band_top_percent": {"Se 4p": 40, "Ir 5d": 28, "P 3p": 25, "the rest": 7}, "shares_within_0.3_eV_of_the_conduction_band_bottom_percent": {"Se 4p": 35, "P 3p": 24, "Ir 5d": 21, "the rest": 20}, "shares_of_the_highest_filled_state_percent": {"Se 4p": 40, "Ir 5d": 31, "P 3p": 22, "the rest": 7}, "shares_of_the_lowest_empty_state_percent": {"Se 4p": 41, "P 3p": 29, "Ir 5d": 12, "the rest": 18}}, "ground_state": {"method": "r²SCAN", "program": "our DFT code", "energy_above_hull_meV_per_atom": 0, "magnetic_order": "none"}, "run_times": {"this_property": ["Our DFT code, r²SCAN single point with density of states (12 atoms, 5×5×5 k-mesh, 10×10×10 k-mesh for the density of states): 41 s on 16 vCPUs (AMD EPYC)."]}}